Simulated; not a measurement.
{"formula": "Mn3O4F2", "space_group": "P-1", "property": "Bader charges", "method": {"name": "r²SCAN+U (U = 1.7 eV on Mn), with Bader's analysis of the density", "program": "our DFT code", "known_error": "In our tests on over 100 crystals, our DFT code's and VASP's mean charges of an element differed by 0.01 e in the median, and by about 0.3 e at most, in perchlorates, where our DFT code's match a calculation with all the electrons."}, "notes": ["Sites are numbered by element in the order of the structure's list, and are given only where an element's atoms differ by 0.05 e or more.", "A Bader charge is not an oxidation state: in a salt it's usually smaller, and in an alloy it also counts how the atoms share the space.", "Our own script averages the atoms' charges, and gives any maximum of the density on a bond between two like atoms of a non-metal or metalloid to those atoms.", "The remaining notes are on the crystal's structure and ground state.", "In our tests on oxides, the gap in r²SCAN with a U missed measured ones by 0.5 eV on average, and was about as often too wide as too narrow.", "r²SCAN+U can choose the wrong magnetic order, or give one to a crystal that really has none."], "values": {"mean_charges_e": {"Mn": 1.97, "O": -1.1, "F": -0.76}, "charges_of_unlike_sites_e": {"Mn1": 1.91, "Mn2": 1.91, "Mn3": 1.93, "Mn4": 2.07}, "mean_basin_volumes_Å3": {"Mn": 7.4, "O": 11.8, "F": 11.4}}, "structure": {"cell": {"a": 5.407, "b": 5.437, "c": 6.884, "alpha": 74.39, "beta": 73.78, "gamma": 75.99}, "sites": [["Mn", "1a", 0, 0, 0], ["Mn", "1b", 0, 0, 0.5], ["Mn", "2i", 0.3057, 0.3451, 0.1735], ["Mn", "2i", 0.3101, 0.3591, 0.6673], ["O", "2i", 0.0362, 0.6521, 0.6649], ["O", "2i", 0.0889, 0.125, 0.7008], ["O", "2i", 0.2118, 0.2569, 0.9603], ["O", "2i", 0.4275, 0.4352, 0.3748], ["F", "2i", 0.337, 0.7091, 0.9819], ["F", "2i", 0.4008, 0.9387, 0.3268]], "relaxed_in": "r²SCAN+U (U = 1.7 eV on Mn)", "starting_structure": "a calculated one from the Materials Project"}, "ground_state": {"method": "r²SCAN+U", "program": "our DFT code", "energy_above_hull_meV_per_atom": 34, "magnetic_order": "antiferromagnetic"}, "run_times": {"this_property": ["Our DFT code, r²SCAN+U single point with Bader charges (36 atoms, 144 k-points, spin-polarised): 1.9 min on 16 vCPUs (AMD EPYC)."]}}